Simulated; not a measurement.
{"formula": "Pd4Sb", "space_group": "I4/m", "property": "orbital make-up of the electronic states", "method": {"name": "r²SCAN, with Löwdin's projections of the states", "program": "our DFT code", "known_error": "In our tests on 61 crystals, our DFT code and VASP agreed within 0.05 eV on a centre and 1 point on a share nine times in ten, but another choice of orbitals often changes a share by 10 to 60% of itself, and typically moves a centre by 0.1 eV, or by 0.3 for an early metal's d and 0.7 for a metal's p."}, "notes": ["Our DFT code projects the states on free atoms' orbitals, made orthogonal by Löwdin's method, and our own script averages over energy, so counts and shares are approximate.", "A shell's centre is the mean energy of the middle 80% of its filled states, over all its element's atoms, and its marks are the means around their 10% and 90% points. Its count includes its share of the bonds, so a formally empty shell has one too.", "Energies are from the Fermi level, and states are counted down to −12 eV, or −17 for Sb 5s and Sb 5p. A shell may have gaps between its marks, so its centre is a mean and needn't be a level. Weight in a distant band can pull a mark far out, and the centre too.", "Densities of states are of both spins, and are converged to about 5%, except beside narrow peaks and in dips. Those at the Fermi level are averaged over about 0.1 eV, so beside a steep edge they take in its tail.", "The rest of the states lies in shells that aren't named, such as most elements' outer s, or in no orbital, as between the atoms. Most metals' empty p shells aren't projected on, so their neighbours' counts and shares take in part of that weight.", "These states are calculated without spin–orbit coupling, which would split Sb 5p."], "values": {"filled_shells": {"Pd 4d": {"electrons_per_atom": 9.4, "centre_eV": -2.78, "lower_mark_eV": -4.9, "upper_mark_eV": -0.9}, "Sb 5s": {"electrons_per_atom": 1.5, "centre_eV": -10.4, "lower_mark_eV": -11.3, "upper_mark_eV": -3.5}, "Sb 5p": {"electrons_per_atom": 3.2, "centre_eV": -4.7, "lower_mark_eV": -6.3, "upper_mark_eV": -1.1}}, "states_at_the_fermi_level_per_eV_per_atom": 0.46, "mean_states_per_eV_per_atom_in_ranges_from_the_fermi_level": {"−1.5 to 0 eV": 1.09, "−0.3 to 0 eV": 0.49, "0 to 0.3 eV": 0.44, "0 to 1.5 eV": 0.38}, "shares_at_the_fermi_level_percent": {"Pd 4d": 63, "Sb 5p": 18, "Sb 5s": 6, "the rest": 14}, "states_at_the_fermi_level_per_eV_per_atom_of_its_element": {"Pd 4d": 0.36, "Sb 5s": 0.14, "Sb 5p": 0.4}}, "structure": {"cell": {"a": 6.165, "c": 4.192}, "sites": [["Pd", "8h", 0.1972, 0.394, 0], ["Sb", "2a", 0, 0, 0]], "relaxed_in": "r²SCAN", "starting_structure": "a calculated one, made by putting other elements into a structure from the Materials Project or the Crystallography Open Database and relaxing it with the learned potential PET-OMat"}, "ground_state": {"method": "r²SCAN", "program": "our DFT code", "energy_above_hull_meV_per_atom": 15, "magnetic_order": "none"}, "notes_on_the_results": {"notes": ["Within 1.5 eV of the Fermi level the density of states, per eV and atom and averaged over about 0.1 eV, is highest (2.01) at the lower end of that range. Within 1.5 eV of the Fermi level it is lowest (0.29) at +1.35 eV.", "The remaining notes are on the crystal's structure and ground state.", "Another structure of this formula, one built by analogy with a form of LiPd₃Sb, in space group P-1, lies 8 meV per atom below the crystal."]}, "run_times": {"this_property": ["Our DFT code, r²SCAN single point with density of states (5 atoms, 10×10×10 k-mesh, 19×19×19 k-mesh for the density of states): 22 s on 16 vCPUs (AMD EPYC)."]}}